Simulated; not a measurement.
{"formula": "Na2PdPtIn4", "space_group": "Amm2", "property": "plasma frequency and Fermi velocity", "method": {"name": "r²SCAN", "program": "The DFT code and BoltzTraP2 26.3.1", "known_error": "In our tests on 28 metals, its plasma frequencies missed the measured ones by 13% in the median and were mostly too high, most of all in the magnets Fe and FeSn, at 1.7 and 2.6 times the measured."}, "notes": ["BoltzTraP2 interpolated the bands from 1400 irreducible k-points. The sums over the Fermi surface are at 300 K, without spin–orbit coupling. The plasma frequency is Drude's, unscreened. All electrons are taken to have one mean free path λ, which isn't calculated. Correlations that make electrons heavier are left out."], "structure": {"cell": {"a": 7.96, "b": 4.264, "c": 10.363}, "sites": [["Na", "2a", 0, 0, 0], ["Na", "2b", 0.5, 0, 0.1297], ["Pd", "2a", 0, 0, 0.2828], ["Pt", "2b", 0.5, 0, 0.8463], ["In", "4c", 0.1991, 0, 0.7076], ["In", "4c", 0.3011, 0, 0.4205]], "relaxed_in": "r²SCAN", "starting_structure": "a calculated one from the Open Quantum Materials Database"}, "values": {"plasma_frequency_eV": 5.2, "rms_fermi_velocity_1e5_m_per_s": 7.86, "resistivity_times_mean_free_path_1e-16_ohm_m2": 15.2, "lowest_plasma_frequency_eV": 3.8, "highest_plasma_frequency_eV": 6.04, "resistivity_times_mean_free_path_along_best_axis_1e-16_ohm_m2": 12.5, "resistivity_times_mean_free_path_along_worst_axis_1e-16_ohm_m2": 25.6}, "ground_state": {"method": "r²SCAN", "program": "dft", "energy_above_hull_meV_per_atom": 5, "magnetic_order": "none"}, "notes_on_the_results": {"notes": ["The plasma frequency is 6.04 eV along a, 5.49 along b and 3.80 along c, with a root mean square of 5.20. On their own k-mesh, these sums have 0.37 states per eV and atom at the Fermi level.", "The resistivity times λ is 12.5 × 10⁻¹⁶ Ω m² along a, 12.7 along b and 25.6 along c, with a harmonic mean of 15.2."]}, "run_times": {"this_property": ["r²SCAN single point with band energies (8 atoms, 240 k-points, bands at 90 k-points): 47 s on 4 vCPUs (Intel Xeon).", "r²SCAN single point with band energies, 6 runs (8 atoms, 240 k-points): from 17 s (bands at 560 k-points) to 48 s (bands at 1,400 k-points) on 16 vCPUs (Intel Xeon), summing to 3.3 min.", "BoltzTraP2, band interpolation and Boltzmann transport, 4 runs (8 atoms, 5 bands): from 8 s (90 irreducible k-points) to 16 s (1,400 irreducible k-points) on 4 vCPUs (Intel Xeon), summing to 40 s.", "Together these used 59 vCPU-minutes."]}}